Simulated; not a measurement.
{"material": "amorphous SiO₂/largely crystalline HfO₂ with an oxide layer of 50% Ca and 50% V", "family": "dipole layers between amorphous silica and largely crystalline hafnia", "design": {"dopant": "V", "codopant": "Ca", "share": 50}, "added_cations_1e14_per_cm2": {"Ca": 3.63, "V": 3.63}, "method": "Learned potentials made this structure. NEP89 quenched the two films, and PET-MAD relaxed them, and then, with every mass set to 25 u, melted the middle of the stack at 5000 K, held it at 3200 K for 4.5 ps, cooled it to 1400 K in 9 ps and then to 100 K, and relaxed it. r²SCAN at 500 eV (PAW, Γ point, dipole correction) then relaxed it for up to 12 steps, towards 0.12 eV/Å. Atoms tagged 0 stayed where the potentials put them, and those tagged 2 moved as one body. The undoped stacks' and crystalline oxides' values were calculated beforehand in the DFT code, with the same PAW files. A threshold shift is the vacuum step of a blank, which is the same stack with a layer of HfO₂, less this stack's.", "check_against_measurements": "This method missed its check: for six elements, differences between mean shifts were 0.32 V off, where 0.25 was allowed and predicting no change gives 0.44. That supports a large change's direction, and not its size. The other quantities are unchecked. No measured shift was compared for Ca. No measured shift was compared for V.", "limits": "There is no silicon channel, gate metal or fixed charge, and the layer was put at the interface by hand. The potentials have no explicit long-range electrostatics. PET-MAD's energies favour large dipoles more than r²SCAN's do, so it probably exaggerates differences between layers. The slab's free faces can set its gap. The melt's height is fixed by an assumed volume for each oxide, which the added thickness mostly repeats.", "note": "This is one small glass. Its step scatters from glass to glass by 0.6 to 1.2 V, depending on the layer, so only the mean of many is a prediction. A state's shares are as the DFT code divides it among the atoms, and another division would give other shares.", "zero_of_the_shifts": "The blank only adds HfO₂ to HfO₂, which should shift nothing, yet its vacuum step lies 0.26 ± 0.05 V from that of the stack with no layer, for an unknown cause. So the zero of these shifts is unsure by about that much, and those from the blank were mostly more negative than the measured ones.", "threshold_shift_of_all_cells_V": {"mean": -0.454, "standard_error": 0.074, "cells": 126, "mean_from_the_stack_with_no_layer": -0.197}, "r2SCAN": {"vacuum_step_hafnia_less_silica_eV": -2.253, "slab_gap_eV": 0.821, "highest_filled_state_shares": {"Si": 0.06, "O": 0.94, "Hf": 0.0, "V": 0.0, "Ca": 0.0}, "lowest_empty_state_shares": {"Si": 0.0, "O": 0.29, "Hf": 0.03, "V": 0.68, "Ca": 0.0}, "threshold_shift_V": 0.231, "largest_force_left_eV_per_angstrom": 0.105, "dopants": {"Ca": {"effective_coordination_number": 4.87, "oxygen_bond_angstrom": 2.381, "share_of_its_oxygens_on_Si": 0.5, "share_of_its_oxygens_on_Hf": 0.33}, "V": {"effective_coordination_number": 3.88, "oxygen_bond_angstrom": 1.707, "share_of_its_oxygens_on_Si": 0.06, "share_of_its_oxygens_on_Hf": 0.75}}, "Si_O_Si_bridges": 44, "oxygens_on_one_Si": 7, "O_O_bonds": 0}, "structure_from_the_learned_potentials": {"cell_angstrom": [10.5, 10.5, 29.0], "elements": "Si O Si O Si O Si Si O O O Si O Si O O O Si O O O O Si O Si O O O O Si O O O O O O Si Si Si Si Si O O O O O Si O O O O O O O O O Si O O O Si Si O O O Si O Si O O Si Si O O Hf Hf O O Hf O Hf O O O O Hf Hf O Hf O Hf O O Hf O O O O O Hf O Hf O O O O Hf O O O O Hf O O Hf O O Hf Hf O O Hf O Hf Hf O Hf O O O Hf O O O Hf O O O O O O Hf Hf O O O V V Ca O O O Ca O O Ca O V V O O O Ca O O O", "tags": "0101000011111101111111011001100100101110100001111000001000010100110100101212211221211221122211122111212111112212111122111222121212212212221212221111111111111111111111", "positions_angstrom": [[3.743, 9.258, 7.123], [3.908, 1.931, 10.947], [0.996, 9.025, 6.282], [6.345, 2.677, 10.579], [5.669, 6.847, 7.29], [3.729, 0.395, 7.337], [1.188, 6.043, 5.962], [9.689, 3.949, 5.731], [6.353, 9.943, 10.107], [1.46, 8.418, 12.452], [7.093, 3.476, 13.053], [7.637, 10.319, 9.154], [1.307, 7.347, 10.015], [0.403, 2.362, 8.827], [6.398, 7.084, 8.715], [8.294, 6.37, 12.89], [4.614, 10.056, 12.03], [4.468, 5.486, 11.727], [10.45, 4.117, 9.599], [8.804, 0.024, 10.229], [4.324, 4.797, 13.171], [0.424, 2.723, 13.26], [3.985, 4.706, 6.084], [8.758, 2.24, 11.608], [6.205, 9.958, 11.723], [5.349, 4.508, 5.158], [6.988, 3.467, 6.992], [0.367, 1.736, 10.341], [2.3, 0.508, 12.548], [10.188, 5.199, 8.397], [9.614, 4.097, 7.358], [10.342, 10.473, 12.205], [8.946, 6.193, 8.681], [3.477, 3.138, 6.322], [3.285, 6.594, 11.532], [4.702, 2.614, 8.404], [3.802, 0.941, 12.201], [7.279, 7.183, 11.944], [4.829, 2.929, 10.003], [4.295, 1.884, 7.02], [7.147, 2.353, 11.962], [2.595, 9.152, 5.974], [4.532, 5.652, 7.334], [8.241, 4.316, 5.026], [0.747, 9.041, 7.893], [1.743, 2.581, 8.122], [1.717, 6.989, 11.577], [8.1, 8.949, 8.357], [0.742, 6.0, 12.355], [8.18, 1.117, 5.988], [0.695, 7.567, 5.615], [9.844, 1.242, 7.997], [0.072, 10.287, 5.794], [0.232, 5.026, 5.145], [1.666, 9.852, 10.269], [2.716, 5.594, 5.559], [6.854, 4.629, 5.84], [5.634, 1.477, 6.207], [7.288, 1.22, 8.398], [4.445, 4.455, 10.451], [9.772, 1.103, 6.346], [9.684, 1.0, 11.117], [5.046, 8.304, 6.787], [3.22, 8.6, 8.516], [8.094, 7.539, 10.605], [7.944, 7.441, 9.011], [6.85, 6.189, 6.35], [1.722, 8.677, 9.144], [0.929, 5.877, 7.574], [10.278, 2.436, 5.547], [1.337, 9.932, 11.85], [7.044, 1.832, 6.902], [1.984, 4.476, 19.244], [3.057, 3.056, 21.962], [2.956, 8.708, 16.863], [1.808, 6.548, 23.548], [5.911, 4.803, 23.972], [9.251, 0.263, 17.848], [3.275, 6.402, 19.726], [0.662, 4.799, 23.974], [1.809, 3.051, 23.548], [4.339, 1.163, 20.173], [8.306, 3.05, 21.962], [8.098, 7.423, 17.983], [1.009, 1.344, 15.694], [9.72, 8.299, 22.444], [7.058, 3.051, 23.548], [7.412, 5.074, 19.237], [2.867, 10.22, 19.751], [0.664, 8.299, 23.968], [4.471, 8.303, 22.444], [5.585, 10.052, 22.158], [2.579, 6.981, 17.906], [8.071, 0.914, 16.262], [2.662, 4.982, 16.387], [0.663, 1.301, 23.971], [8.305, 6.554, 21.961], [9.239, 10.034, 15.4], [4.845, 5.895, 18.292], [6.436, 4.266, 17.826], [3.104, 4.804, 23.92], [8.855, 6.413, 19.694], [0.334, 6.547, 22.158], [10.477, 6.345, 18.623], [4.246, 7.377, 15.912], [3.702, 8.322, 20.187], [8.634, 10.197, 19.752], [9.336, 8.392, 20.29], [0.336, 3.051, 22.158], [3.055, 10.05, 21.96], [9.795, 4.676, 20.415], [9.721, 4.799, 22.445], [4.839, 3.04, 18.51], [9.63, 1.353, 20.307], [0.326, 10.212, 16.575], [4.066, 10.103, 18.062], [8.355, 1.304, 23.92], [1.807, 10.049, 23.545], [0.784, 5.184, 17.288], [7.657, 5.086, 16.388], [10.351, 3.498, 17.866], [9.721, 1.302, 22.444], [5.913, 1.301, 23.973], [7.057, 6.552, 23.547], [5.47, 1.094, 18.266], [3.105, 8.301, 23.918], [3.372, 3.102, 19.863], [3.105, 1.303, 23.913], [6.802, 0.034, 19.219], [8.352, 4.802, 23.916], [4.471, 4.802, 22.445], [1.576, 9.702, 18.245], [8.356, 8.302, 23.92], [8.305, 10.053, 21.962], [0.165, 3.027, 19.693], [5.584, 3.052, 22.159], [3.056, 6.552, 21.961], [5.914, 8.304, 23.971], [0.651, 4.08, 15.389], [0.332, 10.05, 22.158], [4.027, 1.905, 16.27], [4.473, 1.301, 22.442], [7.059, 10.051, 23.549], [5.584, 6.553, 22.157], [6.134, 0.354, 16.002], [6.809, 8.664, 12.479], [0.067, 2.602, 14.863], [8.41, 6.669, 16.468], [9.792, 4.384, 11.878], [5.174, 4.735, 16.017], [3.657, 9.968, 15.283], [5.925, 6.279, 11.789], [6.544, 5.222, 14.142], [6.805, 0.808, 12.422], [1.32, 8.711, 15.768], [10.083, 7.564, 13.97], [7.79, 7.528, 15.242], [4.105, 5.885, 16.704], [4.6, 0.813, 15.196], [1.844, 1.712, 19.693], [7.058, 2.295, 17.534], [4.298, 1.669, 13.624], [3.096, 3.645, 14.546], [10.099, 6.408, 16.01], [4.295, 4.831, 20.431], [8.863, 2.353, 15.198]]}, "structure_after_r2SCAN": {"cell_angstrom": [10.5, 10.5, 29.0], "elements": "Si O Si O Si O Si Si O O O Si O Si O O O Si O O O O Si O Si O O O O Si O O O O O O Si Si Si Si Si O O O O O Si O O O O O O O O O Si O O O Si Si O O O Si O Si O O Si Si O O Hf Hf O O Hf O Hf O O O O Hf Hf O Hf O Hf O O Hf O O O O O Hf O Hf O O O O Hf O O O O Hf O O Hf O O Hf Hf O O Hf O Hf Hf O Hf O O O Hf O O O Hf O O O O O O Hf Hf O O O V V Ca O O O Ca O O Ca O V V O O O Ca O O O", "tags": "0101000011111101111111011001100100101110100001111000001000010100110100101212211221211221122211122111212111112212111122111222121212212212221212221111111111111111111111", "positions_angstrom": [[3.743, 9.258, 7.123], [3.778, 1.913, 10.867], [0.996, 9.025, 6.282], [6.24, 2.644, 10.629], [5.669, 6.847, 7.29], [3.729, 0.395, 7.337], [1.188, 6.043, 5.962], [9.689, 3.949, 5.731], [6.3, 9.906, 10.047], [1.42, 8.444, 12.416], [6.843, 3.298, 13.19], [7.611, 10.312, 9.146], [1.275, 7.377, 9.99], [0.395, 2.344, 8.85], [6.398, 7.084, 8.715], [8.202, 6.326, 12.868], [4.501, 10.031, 11.918], [4.391, 5.476, 11.672], [10.459, 4.118, 9.589], [8.737, 0.034, 10.258], [4.233, 4.813, 13.121], [0.321, 2.801, 13.217], [3.985, 4.706, 6.084], [8.643, 2.247, 11.669], [6.098, 9.898, 11.656], [5.349, 4.508, 5.158], [6.988, 3.467, 6.992], [0.27, 1.768, 10.383], [2.22, 0.534, 12.543], [10.188, 5.199, 8.397], [9.614, 4.097, 7.358], [10.271, 10.473, 12.213], [8.946, 6.193, 8.681], [3.477, 3.138, 6.322], [3.244, 6.621, 11.493], [4.702, 2.614, 8.404], [3.713, 0.925, 12.115], [7.206, 7.134, 11.894], [4.75, 2.916, 9.996], [4.295, 1.884, 7.02], [7.022, 2.28, 12.014], [2.595, 9.152, 5.974], [4.532, 5.652, 7.334], [8.241, 4.316, 5.026], [0.747, 9.041, 7.893], [1.771, 2.519, 8.212], [1.681, 7.023, 11.544], [8.115, 8.949, 8.359], [0.676, 6.048, 12.301], [8.18, 1.117, 5.988], [0.695, 7.567, 5.615], [9.844, 1.242, 7.997], [0.072, 10.287, 5.794], [0.232, 5.026, 5.145], [1.627, 9.886, 10.254], [2.716, 5.594, 5.559], [6.854, 4.629, 5.84], [5.634, 1.477, 6.207], [7.288, 1.22, 8.398], [4.344, 4.44, 10.412], [9.772, 1.103, 6.346], [9.59, 1.024, 11.154], [5.046, 8.304, 6.787], [3.22, 8.6, 8.516], [8.085, 7.526, 10.604], [7.946, 7.441, 9.005], [6.85, 6.189, 6.35], [1.721, 8.703, 9.139], [0.929, 5.877, 7.574], [10.278, 2.436, 5.547], [1.269, 9.958, 11.826], [7.044, 1.832, 6.902], [1.81, 4.656, 19.133], [2.878, 3.221, 21.794], [2.813, 8.826, 16.71], [1.629, 6.713, 23.38], [5.732, 4.968, 23.804], [9.152, 0.432, 17.72], [3.075, 6.526, 19.548], [0.483, 4.964, 23.807], [1.63, 3.215, 23.38], [4.18, 1.328, 20.008], [8.127, 3.215, 21.795], [7.956, 7.678, 17.859], [0.948, 1.621, 15.68], [9.541, 8.463, 22.276], [6.879, 3.216, 23.381], [7.212, 5.311, 19.114], [2.716, 10.377, 19.57], [0.485, 8.464, 23.801], [4.292, 8.467, 22.276], [5.406, 10.217, 21.991], [2.366, 7.054, 17.692], [7.967, 1.121, 16.177], [2.534, 4.98, 16.297], [0.484, 1.466, 23.803], [8.126, 6.718, 21.794], [9.145, 10.302, 15.255], [4.66, 6.079, 18.139], [6.29, 4.441, 17.704], [2.926, 4.969, 23.752], [8.687, 6.597, 19.55], [0.155, 6.712, 21.991], [10.313, 6.523, 18.493], [4.009, 7.439, 15.708], [3.488, 8.466, 19.997], [8.487, 10.362, 19.594], [9.192, 8.563, 20.147], [0.157, 3.216, 21.99], [2.876, 10.215, 21.793], [9.616, 4.84, 20.25], [9.542, 4.964, 22.277], [4.674, 3.204, 18.335], [9.463, 1.526, 20.148], [0.224, 10.425, 16.415], [3.923, 10.241, 17.899], [8.176, 1.469, 23.752], [1.628, 10.214, 23.378], [0.646, 5.392, 17.143], [7.501, 5.328, 16.286], [10.209, 3.702, 17.709], [9.542, 1.466, 22.277], [5.734, 1.466, 23.806], [6.878, 6.716, 23.379], [5.322, 1.254, 18.094], [2.926, 8.466, 23.751], [3.217, 3.258, 19.694], [2.926, 1.467, 23.746], [6.665, 0.209, 19.049], [8.173, 4.967, 23.749], [4.292, 4.967, 22.277], [1.433, 9.835, 18.084], [8.177, 8.466, 23.752], [8.126, 10.217, 21.795], [0.008, 3.205, 19.531], [5.406, 3.216, 21.992], [2.877, 6.716, 21.794], [5.735, 8.468, 23.803], [0.464, 4.367, 15.212], [0.153, 10.215, 21.991], [3.903, 1.984, 16.112], [4.294, 1.466, 22.275], [6.88, 10.216, 23.382], [5.405, 6.718, 21.989], [6.042, 0.491, 15.977], [6.66, 8.586, 12.413], [-0.051, 2.82, 14.822], [8.268, 6.911, 16.35], [9.797, 4.388, 11.789], [5.036, 4.832, 15.906], [3.622, 10.02, 15.142], [5.885, 6.194, 11.696], [6.445, 5.198, 14.065], [6.731, 0.705, 12.393], [1.213, 8.929, 15.59], [9.998, 7.629, 13.821], [7.684, 7.783, 15.119], [3.925, 5.975, 16.553], [4.54, 0.877, 15.076], [1.684, 1.88, 19.511], [6.938, 2.502, 17.432], [4.267, 1.682, 13.498], [3.029, 3.647, 14.489], [9.963, 6.648, 15.906], [4.129, 4.99, 20.264], [8.754, 2.601, 15.168]]}, "run_times": ["melt and quench of 2 cells with the learned potential PET-MAD, 64 runs (166 atoms): 2,355 to 5,177 s each on 4 vCPUs (AMD EPYC, Intel Xeon).", "r²SCAN relaxation, 128 runs (166 atoms): 123 to 894 s each on 16 vCPUs (AMD EPYC, Intel Xeon).", "HSE06 single point, 4 runs (166 atoms): 862 to 1,132 s each on 16 vCPUs (Intel Xeon)."]}